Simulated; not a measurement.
{"formula": "ZnAs2", "space_group": "P2_1/c", "property": "relaxed structure and ground state", "method": {"name": "PBEsol", "program": "VASP 6.6.1", "in_general": "The crystal is relaxed with density functional theory in VASP, a plane-wave PAW code, using PBEsol, a GGA functional, with spin. DFT starts from a learned potential's guess (PET-MAD or PET-OMat) where that lies near the starting structure, and from the starting structure too where the guess goes far. A few collinear magnetic orders are tried wherever a moment survives, and the relaxation keeps the starting symmetry unless such an order lowers it. All this is at 0 K, for perfectly ordered crystals, without zero-point energy, spin–orbit coupling, a Hubbard U or long-range dispersion forces. VASP gives the energies, forces and stresses, and our own optimiser moves the atoms and the cell, with the stress corrected for the finite cutoff."}, "values": {"volume_Å3_per_atom": 22.97, "density_g_per_cm3": 5.19, "formation_energy_eV_per_atom": -0.109, "band_gap_eV": 0.24, "least_direct_gap_eV": 0.24, "magnetic_order": "none"}, "structure": {"cell": {"a": 9.21, "b": 7.664, "c": 8.003, "beta": 102.57}, "sites": [["Zn", "4e", 0.082, 0.2494, 0.3944], ["Zn", "4e", 0.3882, 0.5996, 0.2233], ["As", "4e", 0.0655, 0.743, 0.8924], ["As", "4e", 0.2374, 0.5128, 0.4321], ["As", "4e", 0.2443, 0.5071, 0.9371], ["As", "4e", 0.3862, 0.5775, 0.7193]], "relaxed_in": "PBEsol", "starting_structure": "a measured one from the Crystallography Open Database", "before_relaxation": {"space_group": "P2_1/c", "cell": {"a": 9.287, "b": 7.691, "c": 8.01, "beta": 102.28}, "sites": [["Zn", "4e", 0.0809, 0.2479, 0.3957], ["Zn", "4e", 0.3925, 0.5963, 0.2207], ["As", "4e", 0.0691, 0.7468, 0.8919], ["As", "4e", 0.2401, 0.513, 0.4345], ["As", "4e", 0.2414, 0.5082, 0.9368], ["As", "4e", 0.3803, 0.5776, 0.7226]]}}, "measured": ["Measured at an unlisted temperature: a = 9.287 Å, b = 7.691 Å, c = 8.010 Å and β = 102.28° (Fleet, Acta Crystallographica B 30, 122, 1974; COD 2106677). The relaxed volume is 1.4% smaller. In the measured cell, the relaxed fractional coordinates put every atom within 0.07 Å of its measured place."], "notes_on_the_results": {"notes": ["Relaxed ZnAs₂: space group P2_1/c, 24 atoms in the primitive cell, 22.97 Å³ per atom, 5.19 g/cm³", "Neighbours: Zn1 has 4 As (2 at 2.40, 1 at 2.45 and 1 at 2.46 Å) [ZnAs₄ tetrahedron, angles 107 to 113°]. Zn2 has 4 As (1 at 2.44, 1 at 2.47 and 2 at 2.49 Å) [ZnAs₄ tetrahedron, angles 106 to 124°]. As1 has 2 Zn at 2.40 Å and 2 As at 2.42 and 2.43 Å. As2 has 2 As at 2.43 and 2.46 Å and 2 Zn at 2.46 and 2.49 Å. As3 has 2 As at 2.42 and 2.46 Å and 2 Zn at 2.45 and 2.49 Å. As4 has 2 Zn at 2.44 and 2.47 Å and 2 As at 2.46 Å.", "Formation energy: −0.109 eV per atom, from hcp Zn (space group P6_3/mmc) and grey As (space group R-3m).", "Magnetism: no moments survive from a start with parallel spins.", "Band gap (PBEsol): 0.24 eV, direct, at Γ."]}, "run_times": {"this_calculation": ["The learned potential PET-MAD, first guess at the structure, which DFT may not use (24 atoms): 23 s on 4 vCPUs (AMD EPYC).", "VASP, PBEsol single point, 3 runs (24 atoms): from 84 s (12 k-points, spin-polarised, light settings) to 3.7 min (40 k-points) on 32 vCPUs (AMD EPYC), summing to 8.1 min.", "The learned potential PET-OMat, finite-difference Hessian to precondition DFT's relaxation (24 atoms): 9 s on 4 vCPUs (AMD EPYC).", "VASP, PBEsol relaxation (24 atoms, 3×3×3 k-mesh, 3 steps): 3.6 min on 32 vCPUs (AMD EPYC).", "VASP, PBEsol single point with band energies (24 atoms, 40 k-points, bands at 104 k-points): 13 min on 32 vCPUs (AMD EPYC).", "Together these used 13 vCPU-hours."]}}